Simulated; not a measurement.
{"formula": "K2EuGeSe5", "space_group": "P2_1/c", "property": "relaxed structure and ground state", "method": {"name": "r²SCAN+D4", "program": "dft", "in_general": "The crystal is relaxed with density functional theory in a plane-wave PAW code, using r²SCAN+D4, with spin. That is r²SCAN, a meta-GGA functional, with the D4 correction for dispersion forces. DFT starts from a learned potential's guess (PET-MAD or PET-OMat) where that lies near the starting structure, and from the starting structure too where the guess goes far. A few collinear magnetic orders are tried wherever a moment survives, and the relaxation keeps the starting symmetry unless such an order lowers it. All this is at 0 K, for perfectly ordered crystals, without zero-point energy, spin–orbit coupling or a Hubbard U. D4 adds an attraction between pairs of atoms, whose strength goes by their elements, their numbers of neighbours and their estimated charges, and a term for triples. For many elements the pairs' strength can change abruptly with the number of neighbours, which put steps of up to 40 meV per atom in the energies of their measured crystals as we scaled the cells. Such steps turned up with Be, Na, Mg, K, Ca, Cr, Mn, Fe, Co, Ni, Rb, Sr, Tc, Ru, Pd, In, Sn, Cs, Ba, Eu, Re, Os, Tl and Pb, though seldom with some of them. Smaller ones, of up to about 7 meV per atom, also turned up with some of the other elements, most often Mo and W.", "caveats": ["r²SCAN can make the volume of a compound of divalent Eu 5% too small. It also binds trivalent Eu too weakly, by about 0.6 eV for each Eu atom beyond its usual error, in our test against measurement."]}, "notes": ["r²SCAN can make the volume of a compound of divalent Eu 5% too small. It also binds trivalent Eu too weakly, by about 0.6 eV for each Eu atom beyond its usual error, in our test against measurement.", "The dispersion term of r²SCAN+D4 can change abruptly with an atom's number of neighbours. As we scaled measured crystals' cells, this put steps of up to 12 meV per atom in the energies of some with K, and of up to 4 meV per atom in the energies of some with Eu. We didn't check this crystal or its elements' references for such a step. One could make its cell and energy wrong."], "caution": "Some of these results are doubtful; see the notes after them.", "values": {"volume_Å3_per_atom": 28.71, "density_g_per_cm3": 4.48, "formation_energy_eV_per_atom": -1.197, "band_gap_eV": 0.29, "least_direct_gap_eV": 0.29, "magnetic_order": "ferromagnetic", "net_spin_moment_μB_per_formula_unit": 7.0, "largest_atomic_spin_moment_μB": 6.83}, "structure": {"cell": {"a": 11.781, "b": 9.935, "c": 8.829, "beta": 90.45}, "sites": [["K", "4e", 0.0396, 0.2049, 0.0204], ["K", "4e", 0.1994, 0.5483, 0.8714], ["Eu", "4e", 0.4839, 0.2277, 0.1046], ["Ge", "4e", 0.2528, 0.0182, 0.7991], ["Se", "4e", 0.0691, 0.5113, 0.1993], ["Se", "4e", 0.2542, 0.6424, 0.5029], ["Se", "4e", 0.289, 0.2414, 0.8693], ["Se", "4e", 0.4064, 0.5358, 0.1364], ["Se", "4e", 0.4178, 0.5657, 0.6689]], "relaxed_in": "r²SCAN+D4", "starting_structure": "a measured one from the Crystallography Open Database", "before_relaxation": {"space_group": "P2_1/c", "cell": {"a": 11.806, "b": 9.963, "c": 8.946, "beta": 91.19}, "sites": [["K", "4e", 0.0559, 0.1995, 0.0395], ["K", "4e", 0.1978, 0.5559, 0.8743], ["Eu", "4e", 0.4837, 0.2306, 0.1053], ["Ge", "4e", 0.253, 0.0207, 0.7908], ["Se", "4e", 0.0697, 0.5143, 0.1945], ["Se", "4e", 0.2468, 0.6306, 0.5004], ["Se", "4e", 0.2878, 0.2446, 0.8572], ["Se", "4e", 0.4037, 0.5381, 0.1352], ["Se", "4e", 0.4079, 0.566, 0.6589]]}}, "measured": ["Measured at 167 K: a = 11.806 Å, b = 9.963 Å, c = 8.946 Å and β = 91.19° (Evenson and Dorhout, Inorganic Chemistry, 2001; COD 4319633). The relaxed volume is 1.8% smaller. In the measured cell, the relaxed fractional coordinates put every atom within 0.26 Å of its measured place. One Se atom's nearest Se in the measured crystal lies at 2.44 Å, and in the relaxed one those two lie 2.53 Å apart. Either the calculation or the measurement may be at fault, since published coordinates are often much less sure than the cell."], "notes_on_the_results": {"notes": ["Relaxed K₂EuGeSe₅: space group P2_1/c, 36 atoms in the primitive cell, 28.71 Å³ per atom, 4.48 g/cm³", "Neighbours: K1 has 6 Se at 3.26 to 3.65 Å [2 more Se at 4.27 to 4.28 Å]. K2 has 7 Se at 3.15 to 3.45 Å. Eu has 9 Se at 3.07 to 3.43 Å. Ge has 4 Se at 2.34 to 2.40 Å [GeSe₄ tetrahedron, angles 101 to 117°]. Se1 has 1 Ge at 2.35 Å and 6 K at 3.27 to 3.65 Å. Se2 has 1 Ge at 2.40 Å, 1 Se at 2.53 Å (Ge–Se–Se 104°), 1 Eu at 3.34 Å and 3 K (1 at 3.35, 1 at 3.45 and 1 at 3.52 Å). Se3 has 1 Ge at 2.34 Å, 2 Eu at 3.09 and 3.30 Å and 2 K at 3.23 and 3.26 Å. Se4 has 1 Ge at 2.38 Å, 1 Se at 2.86 Å, 3 Eu (1 at 3.21, 1 at 3.24 and 1 at 3.43 Å) and 1 K at 3.37 Å. Se5 has 2 Se at 2.53 and 2.86 Å, 3 Eu (1 at 3.07, 1 at 3.09 and 1 at 3.13 Å) and 1 K at 3.15 Å. The shortest K–Ge distance is 3.69 Å and K–K 3.86 Å.", "DFT ends in this structure both from the starting structure and from a learned potential's guess.", "Formation energy: −1.197 eV per atom, from bcc K (space group Im-3m), distorted bcc Eu (space group Cmme, antiferromagnetic in r²SCAN+D4), Ge (space group Fd-3m) and trigonal Se (space group P3_121).", "Magnetism: undecided, since the lowest states are too close to rank with confidence. One has opposed spins and no net moment, and the results here are for another, which is ferromagnetic, with a net moment of 7.00 μB per formula unit (μ₀M = 0.316 T). The moments within atomic spheres, whose radii are about 0.4 of each atom's shortest bond and so grow with it, are Eu 6.83 μB.", "This is the lowest state found from 13 collinear starts. On the structure relaxed from parallel spins, rougher runs with fewer k-points give the states these energies in meV per Eu, by the share of Eu–Eu pairs that are opposed: none at 4.44 Å, none at 4.90 Å, none at 5.60 Å and all at 11.78 Å, 0.0; parallel, 0; none at 4.44 Å, all at 4.90 Å, all at 5.60 Å and all at 11.78 Å, +0.3; none at 4.44 Å, all at 4.90 Å, all at 5.60 Å and none at 11.78 Å, +0.3; all at 4.44 Å, all at 4.90 Å, none at 5.60 Å and all at 11.78 Å, +0.8. With the full k-points, and relaxed only where that promised a gain, the best other state lies within 0.1 meV per Eu of it. The list leaves out further states, from +0.5 up.", "Band gap (r²SCAN+D4): 0.29 eV, direct, at a point near k = (0.17, 0, 0.3). Both edges belong to the majority spin. The valence bands are as high at the zone-boundary point k = (0.5, 0, 0), to within 0.01 eV. But r²SCAN puts europium's filled 4f states too high, so the real gap may be much wider. Here k is in the reciprocal axes of the conventional cell."], "on_the_method": {"caveats": ["The valence bands are as high at the zone-boundary point k = (0.5, 0, 0), to within 0.01 eV. But r²SCAN puts europium's filled 4f states too high, so the real gap may be much wider."]}}, "run_times": {"this_calculation": ["The learned potential PET-OMat, first guess at the structure, which DFT may not use (36 atoms): 11 s on 4 vCPUs (Intel Xeon).", "r²SCAN+D4 single point, 24 runs (spin-polarised): from 19 s (36 atoms, 18 k-points, light settings) to 4.9 min (36 atoms, 48 k-points) on 16 vCPUs, summing to 31 min.", "r²SCAN+D4 relaxation, 2 runs (36 atoms, spin-polarised): 57 s (12 k-points, 8 steps) and 2.2 min (24 k-points, 9 steps) on 16 vCPUs (AMD EPYC).", "r²SCAN+D4 single point with band energies, 2 runs (36 atoms, 48 k-points, spin-polarised): 88 s (bands at 21 k-points) and 5.4 min (bands at 71 k-points) on 16 vCPUs.", "Together these used 11 vCPU-hours."]}}